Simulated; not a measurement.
{"formula": "PrScO3", "space_group": "Pnma", "property": "relaxed structure and ground state", "method": {"name": "SCAN", "program": "VASP 6.6.1", "in_general": "The crystal is relaxed with density functional theory in VASP, a plane-wave PAW code, using SCAN, a meta-GGA functional, with spin. DFT starts from a learned potential's guess (PET-MAD or PET-OMat) where that lies near the starting structure, and from the starting structure too where the guess goes far. A few collinear magnetic orders are tried wherever a moment survives, and the relaxation keeps the starting symmetry unless such an order lowers it. All this is at 0 K, for perfectly ordered crystals, without zero-point energy, spin–orbit coupling, a Hubbard U or long-range dispersion forces. VASP gives the energies, forces and stresses, and our own optimiser moves the atoms and the cell, with the stress corrected for the finite cutoff.", "caveats": ["Holding 4f in the core can leave false steps in formation energy against La and Lu, which keep it in the valence. We haven't measured them in SCAN. A frozen 4f shell overstates the lanthanides' contraction. In our r²SCAN tests against measured cells, insulators' volumes were typically 2% too large with Pr or Nd and 1 to 2% too small with Dy to Tm, against 0.5% too large with Y, La or Lu.", "Pr's filled 4f level can really lie above the anions' bands, and narrow the gap greatly. Pr₂O₃'s measured optical gap is 3.9 eV (quoted by Boust et al., arXiv:2110.00400), while in our test HSE06 gave 5.3 with that shell frozen.", "Our PAW files hold the 4f electrons of Pr in the core, as those of a trivalent ion, so its 4f moments and levels are left out unless a method treats that shell by name."]}, "notes": ["Pr is calculated as trivalent, with its 4f electrons held in the core, so their moment and levels are left out."], "structure": {"cell": {"a": 5.79, "b": 8.039, "c": 5.603}, "sites": [["Pr", "4c", 0.0523, 0.25, 0.486], ["Sc", "4a", 0, 0, 0], ["O", "4c", 0.4633, 0.25, 0.6032], ["O", "8d", 0.2018, 0.5553, 0.7011]], "relaxed_in": "SCAN", "starting_structure": "a measured one from the Crystallography Open Database", "before_relaxation": {"space_group": "Pnma", "cell": {"a": 5.78, "b": 8.025, "c": 5.608}, "sites": [["Pr", "4c", 0.0507, 0.25, 0.4879], ["Sc", "4a", 0, 0, 0], ["O", "4c", 0.4605, 0.25, 0.6052], ["O", "8d", 0.1992, 0.5555, 0.6977]]}}, "values": {"volume_Å3_per_atom": 13.04, "density_g_per_cm3": 5.96, "formation_energy_eV_per_atom": -3.818, "band_gap_eV": 4.9, "least_direct_gap_eV": 4.9, "magnetic_order_without_4f_moments": "none"}, "measured": ["Measured at 298 K: a = 5.780 Å, b = 8.025 Å and c = 5.608 Å (Gesing et al., Zeitschrift für Kristallographie - New Crystal Structures 224, 365, 2009; COD 8103032). The relaxed volume is 0.3% larger. In the measured cell, the relaxed fractional coordinates put every atom within 0.03 Å of its measured place."], "notes_on_the_results": {"notes": ["Relaxed PrScO₃: space group Pnma, 20 atoms in the primitive cell, 13.04 Å³ per atom, 5.96 g/cm³", "Neighbours: Pr has 8 O at 2.36 to 2.87 Å [1 more O at 3.34 Å]. Sc has 6 O (2 at 2.09, 2 at 2.10 and 2 at 2.11 Å) [ScO₆ octahedron]. O1 has 2 Sc at 2.10 Å (146° apart) and 2 Pr at 2.36 and 2.47 Å. O2 has 2 Sc at 2.09 and 2.11 Å (147° apart) and 3 Pr (1 at 2.39, 1 at 2.65 and 1 at 2.87 Å). The shortest Pr–Sc distance is 3.28 Å and Pr–Pr 3.92 Å.", "Formation energy: −3.818 eV per atom, from double hcp Pr (space group P6_3/mmc), hcp Sc (space group P6_3/mmc, ferromagnetic in SCAN, unlike the real metal) and O₂ molecules.", "Holding 4f in the core can leave false steps in formation energy against La and Lu, which keep it in the valence. We haven't measured them in SCAN. A frozen 4f shell overstates the lanthanides' contraction. In our r²SCAN tests against measured cells, insulators' volumes were typically 2% too large with Pr or Nd and 1 to 2% too small with Dy to Tm, against 0.5% too large with Y, La or Lu. Pr's filled 4f level can really lie above the anions' bands, and narrow the gap greatly. Pr₂O₃'s measured optical gap is 3.9 eV (quoted by Boust et al., arXiv:2110.00400), while in our test HSE06 gave 5.3 with that shell frozen.", "Magnetism: no moments survive from a start with parallel spins. Pr's 4f moment is left out, since its 4f electrons are held in the core.", "Band gap (SCAN): 4.90 eV, direct, at Γ."]}, "run_times": {"this_calculation": ["VASP, SCAN single point, 2 runs (20 atoms): 6.0 min (24 k-points, spin-polarised, light settings) and 6.3 min (90 k-points) on 4 vCPUs (Intel Xeon).", "The learned potential PET-OMat, finite-difference Hessian to precondition DFT's relaxation (20 atoms): 11 s on 4 vCPUs (AMD EPYC).", "VASP, SCAN relaxation (20 atoms, 24 k-points, 4 steps): 5.1 min on 16 vCPUs (AMD EPYC).", "VASP, SCAN single point with band energies (20 atoms, 36 k-points, bands at 96 k-points): 14 min on 16 vCPUs (Intel Xeon).", "Together these used 5.8 vCPU-hours."]}}